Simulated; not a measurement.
{"formula": "In4As3P", "space_group": "P-43m", "property": "vacancy", "of": {"defect": "As vacancy", "charge": 0}, "method": {"name": "r²SCAN+rVV10 supercell, relaxed in a fixed cell", "program": "dft", "known_error": "In 25 pure metals the vacancy's energy was 0.3 eV from the measured one on average and up to 1.1 eV off, and five vacancies other than O's in compounds with a gap were 0.2 to 1.1 eV too low; no alloy or metallic compound was checked, and of magnetic compounds only two oxides, whose O vacancies were 0.3 and 0.9 eV too high."}, "notes": ["It is in a supercell of 64 atoms that repeats every 12.1 Å.", "In the compound the chemical potential of As is at most its element's, and wherever it is lower, the vacancy costs less by as much.", "This functional tends to spread electrons that may really be localised, with a distortion and a deep level, and no starting structure was made to localise one.", "Only the neutral defect was calculated, though in a crystal with a gap a charged one may cost less."], "caution": "Some of these results are doubtful; see the notes after them.", "values": {"formation_energy_with_its_atom_put_in_its_element_eV": 2.84, "the_same_with_no_atom_moved_eV": 2.84, "element_as": "grey As (space group R-3m)", "change_of_net_moment_muB": null}, "structure": {"cell": {"a": 6.032}, "sites": [["In", "4e", 0.246, 0.246, 0.246], ["As", "3c", 0, 0.5, 0.5], ["P", "1a", 0, 0, 0]], "relaxed_in": "r²SCAN+rVV10", "starting_structure": "an ordered model of a disordered alloy, made by putting other elements into a structure from the Materials Project or the Crystallography Open Database and relaxing it with the learned potential PET-OMat"}, "ground_state": {"method": "r²SCAN+rVV10", "program": "dft", "energy_above_hull_meV_per_atom": 3, "magnetic_order": "none"}, "notes_on_the_results": {"notes": ["In the unrelaxed cell, electrons or holes crowd the bands, for which our own rough estimate has taken 0.50 eV off. Without such corrections, relaxing gains 0.41 eV.", "Relaxing moves the nearest atoms: 4 In by 0.31 Å inwards on average.", "It has no moment in this cell, where both spins share an odd number of electrons equally, though a lone vacancy would have at least one unpaired. The crystal's gap in r²SCAN+rVV10 is 0.35 eV, and the vacancy leaves 1.0 electrons in the conduction band or near it. Electrons or holes crowd the band of so small a cell, and an estimate of that, 0.20 eV, has been taken off the energy. Even so, the vacancy's energy can lie 0.5 eV from a lone one's.", "A learned potential (PET-OMat) gave DFT its first guess, and found no other low minimum by pushing the atoms around this vacancy. From the undistorted crystal, DFT reached the same energy.", "The remaining notes are on the crystal's structure and ground state.", "In r²SCAN+rVV10, a gap as narrow as this crystal's is often half the real one, or less."]}, "run_times": {"this_property": ["The learned potential PET-OMat, relaxations of a supercell with a vacancy (63 atoms, 1 defect position): 31 s on 16 vCPUs (Intel Xeon).", "r²SCAN+rVV10 relaxation in a fixed cell, 3 runs (2×2×2 k-mesh): from 50 s (64 atoms, 4 steps) to 58 s (63 atoms, 6 steps) on 16 vCPUs (AMD EPYC), summing to 2.7 min.", "r²SCAN+rVV10 single point, 6 runs (63 atoms): from 31 s (2×2×2 k-mesh) to 70 s (2×2×2 k-mesh, spin-polarised) on 16 vCPUs (AMD EPYC), summing to 5.4 min.", "r²SCAN+rVV10 single point, 2 runs (8 atoms): 8 s (4×4×4 k-mesh) and 10 s (6×6×6 k-mesh) on 4 vCPUs (AMD EPYC).", "Together these used 2.3 vCPU-hours.", "Its runs, timed or not, include those on the perfect crystal, but not any shared ones behind its element's energy."]}}